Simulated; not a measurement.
{"formula": "Tm2O2S", "space_group": "P-3m1", "property": "lattice thermal conductivity", "of": {"temperature_K": 600}, "method": {"name": "the phonons' Boltzmann equation with three-phonon, four-phonon and isotope scattering, and wave-like tunnelling between branches, on forces from r²SCAN", "program": "Our DFT code, phono3py 4.13 and FourPhonon 1.3, with our own scripts for the force constants", "known_error": "In our test of r²SCAN near 300 K on 44 crystals that are bonded in three dimensions, it lay typically 13% above single crystals' measured values and 50% above polycrystals', and one in ten was off by a factor of 2."}, "notes": ["The conductivity is a mean over directions, for the perfect lattice as it is at 0 K, whether or not that survives to this temperature.", "The force constants were fitted to the forces in 114 randomly displaced supercells, with Born charges found by perturbation theory in our DFT code with r²SCAN.", "The strongest bonds set the cubic forces' share, which says little of a loosely held atom.", "The carriers' medians are weighted by the heat that each mode carries, and that of the free path needn't be the product of the other two. These medians follow whichever modes still carry the heat, so more scattering can raise them.", "Branches are counted from the lowest at each wavevector.", "The phonons' mesh has 2,601 wavevectors, and a listed mode's share of the heat is that of all its equivalent wavevectors together. The modes nearest Γ also stand for the longer waves that the mesh misses, so their shares, and those of the lowest frequencies, depend on the mesh.", "Tunnelling between branches is in the conductivity, and is left out of the shares of the heat and of the medians.", "The grains' walls are taken to scatter every phonon. The values by axis within one grain have the bulk crystal's tunnelling.", "The 4f levels of Tm, which scatter phonons and hold heat in a real crystal, are left out.", "Wavevectors q are in the reciprocal axes of the conventional cell.", "Our tests of these vibrations against measurement had no crystal with a partly filled 4f shell in the core.", "The remaining notes are on the crystal's structure and ground state.", "Tm is calculated as trivalent, with its 4f electrons held in the core, so their moment and levels are left out. Its PAW file is pslibrary's, regenerated with an added f projector that was set by agreement with VASP.", "Tm's empty 4f level may really lie below the conduction band, and narrow the gap.", "The gap in r²SCAN is usually too narrow, unless a real 4f level lies inside it."], "caution": "The crystal's structure or ground state is in some doubt; see the notes after the results.", "structure": {"cell": {"a": 3.714, "c": 6.49}, "sites": [["Tm", "2d", "1/3", "2/3", 0.284], ["O", "2d", "1/3", "2/3", 0.6289], ["S", "1a", 0, 0, 0]], "relaxed_in": "r²SCAN", "starting_structure": "a measured one from the Crystallography Open Database"}, "values": {"conductivity_W_per_m_K": 7.3, "conductivity_by_axis_W_per_m_K": {"a": 8.3, "b": 8.3, "c": 5.4}, "isotopically_pure_conductivity_W_per_m_K": 7.3, "conductivity_in_100_nm_grains_W_per_m_K": 5.0, "conductivity_by_axis_within_one_100_nm_grain_W_per_m_K": {"a": 6.0, "b": 6.0, "c": 3.0}, "frequency_below_which_heat_is_carried_in_100_nm_grains_cm-1": {"50%": 88, "90%": 187}, "percent_of_heat_by_the_lowest_three_branches_in_100_nm_grains": 73, "lattice_thermal_diffusivity_mm2_per_s": 2.9, "isochoric_heat_capacity_MJ_per_m3_K": 2.55, "heat_carriers": {"median_free_path_nm": 25, "median_speed_km_per_s": 2.5, "median_lifetime_ps": 10.0, "percent_of_heat_capacity_that_carries_half_the_heat": 1.8}, "frequency_below_which_heat_is_carried_cm-1": {"50%": 71, "90%": 157}, "percent_of_heat_by_frequency_cm-1": {"0 to 25": 4, "25 to 50": 27, "50 to 75": 21, "75 to 100": 19, "100 to 125": 11, "125 to 150": 6, "150 to 175": 3, "175 to 200": 2, "200 to 225": 1, "225 to 250": 1, "over 250": 4}, "percent_of_heat_by_branch": {"1": 27, "2": 24, "3": 30, "4": 6, "5": 5, "6": 2, "7 to 15": 6}, "modes_that_carry_the_most_heat": [{"branch": 3, "at": "q = (1/17, 0, 0)", "equivalent_wavevectors": 6, "frequency_cm-1": 32, "speed_km_per_s": 5.2, "lifetime_ps": 58, "percent_of_heat": 5.0}, {"branch": 3, "at": "q = (0, 0, 1/9)", "equivalent_wavevectors": 2, "frequency_cm-1": 29, "speed_km_per_s": 5.1, "lifetime_ps": 150, "percent_of_heat": 4.4}, {"branch": 1, "at": "q = (1/17, 0, 0)", "equivalent_wavevectors": 6, "frequency_cm-1": 17, "speed_km_per_s": 2.8, "lifetime_ps": 110, "percent_of_heat": 2.7}, {"branch": 3, "at": "q = (1/17, 0, 1/9)", "equivalent_wavevectors": 6, "frequency_cm-1": 45, "speed_km_per_s": 5.1, "lifetime_ps": 33, "percent_of_heat": 2.4}, {"branch": 1, "at": "q = (0, 1/17, 1/9)", "equivalent_wavevectors": 6, "frequency_cm-1": 25, "speed_km_per_s": 3.0, "lifetime_ps": 84, "percent_of_heat": 2.0}, {"branch": 3, "at": "q = (1/17, 1/17, 1/9)", "equivalent_wavevectors": 12, "frequency_cm-1": 62, "speed_km_per_s": 4.8, "lifetime_ps": 16, "percent_of_heat": 1.6}, {"branch": 2, "at": "q = (1/17, 0, 1/9)", "equivalent_wavevectors": 6, "frequency_cm-1": 25, "speed_km_per_s": 3.0, "lifetime_ps": 58, "percent_of_heat": 1.4}, {"branch": 3, "at": "q = (0, 1/17, 1/9)", "equivalent_wavevectors": 6, "frequency_cm-1": 43, "speed_km_per_s": 5.0, "lifetime_ps": 19, "percent_of_heat": 1.3}], "heat_capacity_weighted_anharmonic_linewidth_percent_of_frequency": 2.5, "cubic_forces_at_classical_thermal_displacements_percent_of_harmonic": 20, "four_phonon_percent_of_heat_carrying_phonons_scattering": 9, "tunnelling_percent_of_conductivity": 2}, "ground_state": {"method": "r²SCAN", "program": "our DFT code", "energy_above_hull_meV_per_atom": 0, "magnetic_order_without_4f_moments": "none"}, "notes_on_the_results": {"notes": ["The conductivity would be 10% higher without four-phonon scattering, and 2% lower in the relaxation-time approximation.", "Our own correction for the longest sound waves, which phono3py's mesh samples poorly, gives 9% of the conductivity.", "Tunnelling isn't calculated again for the mean values without four-phonon scattering, with one isotope of each element and in grains, but is held at 0.17 W/(m K).", "By the fitted force constants, the lowest optical mode at Γ is 108 cm⁻¹, moving the atoms mostly perpendicular to c, with 98% of its kinetic energy on Tm; and the lowest mode of the waves that double the cell, at A, is 63 cm⁻¹, moving the atoms mostly perpendicular to c, with 93% of its kinetic energy on Tm.", "A separate calculation of its harmonic spectrum, by frozen waves, found no imaginary mode at its own wavevectors.", "The remaining notes are on the crystal's structure and ground state.", "Learned potentials relaxed some other structures of this formula and put them higher, and DFT didn't calculate them, so one may still be lower."]}, "run_times": {"this_property": ["Drawing of randomly displaced supercells: 1 s on 4 vCPUs (AMD EPYC).", "Our DFT code, r²SCAN single point, 118 runs: from 7 s (20 atoms, 2×2×2 k-mesh) to 31 s (30 atoms, 18 k-points) on 4 vCPUs (AMD EPYC), summing to 25 min.", "Our DFT code, r²SCAN DFPT permittivity and Born charges with their ground state (5 atoms, 144 k-points, 144-point k-mesh for the field's response in a reduced basis, 400-point k-mesh for the sum of the electric susceptibility): 47 s on 4 vCPUs (AMD EPYC).", "phono3py and FourPhonon, phonon Boltzmann transport with three-phonon scattering and randomly sampled four-phonon processes, after a fit of force constants to given forces (5 atoms, 2,601 three-phonon q-points): 2.3 min on 16 vCPUs (Intel Xeon).", "Together these used 2.3 vCPU-hours."]}}